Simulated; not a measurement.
{"formula": "Ca4TbO(BO3)3", "space_group": "Cm", "property": "orbital make-up of the electronic states", "method": {"name": "r²SCAN, with Löwdin's projections of the states", "program": "our DFT code", "known_error": "In our tests on 61 crystals, our DFT code and VASP agreed within 0.05 eV on a centre and 1 point on a share nine times in ten, but another choice of orbitals often changes a share by 10 to 60% of itself, and typically moves a centre by 0.1 eV, or by 0.3 for an early metal's d and 0.7 for a metal's p."}, "notes": ["Our DFT code projects the states on free atoms' orbitals, made orthogonal by Löwdin's method, and our own script averages over energy, so counts and shares are approximate.", "A shell's centre is the mean energy of the middle 80% of its filled states, over all its element's atoms, and its marks are the means around their 10% and 90% points. Its count includes its share of the bonds, so a formally empty shell has one too.", "What a shell has below the lowest energy that is counted, as in the 2s bands of N, O and F, is left out, so its count can be short.", "Energies are from the valence-band top, and states are counted down to −12 eV. A shell may have gaps between its marks, so its centre is a mean and needn't be a level. Weight in a distant band can pull a mark far out, and the centre too.", "The shares of the highest filled and the lowest empty state are means over any states that are degenerate with them. Those within 0.3 eV can differ, since a flatter band nearby can outweigh that state.", "The empty d shell of Ca is projected on for the shares, and not for the counts.", "The d shells of Ca and Tb are wide enough to take in part of the neighbours' states, so their weight in the filled states can be too high.", "The remaining notes are on the crystal's structure and ground state.", "Tb is calculated as trivalent, with its 4f electrons held in the core, so their moment and levels are left out. Its PAW file is pslibrary's, regenerated with an added f projector that was set by agreement with VASP.", "Tb's filled 4f level can really lie above the anions' bands, and narrow the gap greatly.", "The gap in r²SCAN is usually too narrow, unless a real 4f level lies inside it."], "caution": "Some of these results are doubtful; see the notes after them.", "structure": {"cell": {"a": 8.064, "b": 15.968, "c": 3.536, "beta": 101.28}, "sites": [["Ca", "4b", 0, 0.1122, 0], ["Ca", "4b", 0.1215, 0.3171, 0.3268], ["Tb", "2a", 0.3605, 0, 0.6739], ["B", "2a", 0.7324, 0, 0.3723], ["B", "4b", 0.309, 0.1938, 0.7545], ["O", "2a", 0.1879, 0, 0.0945], ["O", "2a", 0.5581, 0, 0.2757], ["O", "4b", 0.1508, 0.1722, 0.5574], ["O", "4b", 0.3188, 0.4252, 0.4205], ["O", "4b", 0.3298, 0.2683, 0.9521], ["O", "4b", 0.4458, 0.1414, 0.75]], "relaxed_in": "r²SCAN", "starting_structure": "a calculated one from the Open Quantum Materials Database"}, "values": {"filled_shells": {"Tb 5d": {"electrons_per_atom": 1.2, "centre_eV": -2.32, "lower_mark_eV": -4.9, "upper_mark_eV": -0.9}, "B 2p": {"electrons_per_atom": 1.1, "centre_eV": -4.13, "lower_mark_eV": -4.7, "upper_mark_eV": -3.3}, "O 2p": {"electrons_per_atom": 5.1, "centre_eV": -2.29, "lower_mark_eV": -5.0, "upper_mark_eV": -0.5}}, "shares_within_0.3_eV_of_the_valence_band_top_percent": {"O 2p": 95, "Ca 3d": 3, "the rest": 2}, "shares_within_0.3_eV_of_the_conduction_band_bottom_percent": {"Ca 3d": 29, "Tb 5d": 14, "O 2p": 5, "B 2p": 2, "the rest": 49}, "shares_of_the_highest_filled_state_percent": {"O 2p": 96, "Ca 3d": 2, "the rest": 1}, "shares_of_the_lowest_empty_state_percent": {"Ca 3d": 20, "Tb 5d": 3, "O 2p": 2, "B 2p": 1, "the rest": 74}}, "ground_state": {"method": "r²SCAN", "program": "our DFT code", "energy_above_hull_meV_per_atom": 2, "magnetic_order_without_4f_moments": "none"}, "notes_on_the_results": {"notes": ["The rest of the states lies in shells that aren't named, such as most elements' outer s, or in no orbital, as between the atoms. At the conduction-band bottom it is so large that the named shells are a poor description. Most metals' empty p shells aren't projected on, so their neighbours' counts and shares take in part of that weight."]}, "run_times": {"this_property": ["Our DFT code, r²SCAN single point with density of states, 2 runs (18 atoms, 112 k-points, 1,024-point k-mesh for the density of states): 62 to 65 s each on 16 vCPUs (AMD EPYC).", "Of these, the runs added for the analysis of the shells (methods run: r²SCAN) used 17 vCPU-minutes.", "Of these, the runs added for the analysis of the band edges (methods run: r²SCAN) used 17 vCPU-minutes.", "A calculation may also rest on runs that weren't added for it."]}}